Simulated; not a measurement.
{"formula": "InAlP2", "space_group": "P-4m2", "property": "a dopant's or impurity's charge states, levels and formation energy", "of": {"defect": "Bi on Al's site"}, "series": ["Guests on Al's site in InAlP2 (P-4m2)", "Bi on Al's site in different crystals"], "results": {"r²SCAN": {"method": {"name": "r²SCAN supercell at one k-point, searched from several starting structures in PBEsol, corrected for its size, and set against HSE06's band edges, with the energies of the states that are stable or nearly so from a larger supercell of 96 atoms", "program": "VASP 6.6.1 for the supercells and the alignment of the band edges, and our DFT code for the host's permittivities, gap in HSE06 and competing phases, with our own scripts for the search, the relaxations and the size correction", "known_error": "As it's run here, against 16 measured levels of s and p elements on a site (12 in Si or Ge), this method was 0.09 eV off on average, or 7% of the gap (34% at worst), where guessing mid-gap is 31% off. That passed our mark. It gave no value for 2 more. The tests of the method as it's run here weren't blind: the calculation, and our rules for which values count, were refined after results on those cases had been seen, though nothing was fitted to them. Formation energies were checked only for 8 interstitial 3d metals in Si, and were 0.43 eV (16%) from measured ones on average, and mostly too low.", "formation_energies": "They are VASP's, all shifted by under 0.01 eV, which is our DFT code's difference from it on single points at a charge of 0, each with its own elements. That is because VASP's PAW files here are lighter."}, "values": {"host_band_gap_in_HSE06_eV": 2.27, "stable_charges": [2, 1, 0], "transition_levels": [{"charges": "+2/+1", "above_valence_band_eV": 0.32, "below_conduction_band_eV": 1.95}, {"charges": "+1/0", "above_valence_band_eV": 0.91, "below_conduction_band_eV": 1.36}], "formation_energy_with_fermi_level_at_valence_band_top_eV": {"+2": 0.24, "+1": 0.56, "0": 1.47, "-1": 3.76, "-2": 6.33}, "formation_energy_with_fermi_level_in_mid_gap_eV": 1.47, "growth_for_these_energies": {"favours_the_defect": "most", "chemical_potentials_from_elements_at_0_K_eV": {"Bi": 0.0, "Al": -1.49}, "in_equilibrium_with": ["the phases into which the crystal would decompose, in its place", "elemental Bi", "elemental P", "solid AlP from the Materials Project"]}, "unpaired_electrons": {"+2": 0, "+1": 1, "0": 0}}, "bader_charges": {"method": "Bader's partition of r²SCAN's density in our DFT code, on VASP's structures and spins, in units of e. They are usually much smaller than formal charges.", "by_the_cell's_charge": {"+2": {"guest": 0.83, "atom_that_it_replaces": 2.2, "nearest_neighbours": [{"element": "P", "count": 4, "mean_charge": -1.04, "in_the_perfect_crystal": -1.59}]}, "+1": {"guest": 0.85, "atom_that_it_replaces": 2.2, "nearest_neighbours": [{"element": "P", "count": 4, "mean_charge": -1.16, "in_the_perfect_crystal": -1.59}]}, "0": {"guest": 0.87, "atom_that_it_replaces": 2.2, "nearest_neighbours": [{"element": "P", "count": 4, "mean_charge": -1.27, "in_the_perfect_crystal": -1.59}]}}}, "second_code": {"method": "Our DFT code repeated the stable states in r²SCAN as single points on VASP's structures and spins, with its own PAW files and its own energies of the elements. It then searched each for a lower electronic state, with the spin free and the atoms held. The structures, the band edges, any change in a larger supercell and any hydrogen-like estimate are taken from the first calculation, so those aren't checked.", "levels_above_valence_band": {"(+2/+1)": {"VASP_eV": 0.32, "dft_eV": 0.35, "difference_as_percent_of_the_gap": 1.2}, "(+1/0)": {"VASP_eV": 0.91, "dft_eV": 0.92, "difference_as_percent_of_the_gap": 0.4}}, "formation_energy_from_the_elements_in_mid_gap": {"VASP_eV": 2.96, "dft_eV": 2.96, "difference_as_percent": 0.1}, "search_by_charge": {"+2": "It found no state more than 0.05 eV lower.", "+1": "It found no state more than 0.05 eV lower.", "0": "It found no state more than 0.05 eV lower."}}, "g0w0": {"method": "Our DFT code ran G₀W₀ from r²SCAN, without spin–orbit coupling, on the host's own cell, with a k-mesh of 4×4×3, and on the defect's closed shells, with the supercell's 48 sites and one k-point. A closed shell's quasiparticle gives the level with the atoms held, and our own code corrects that for the cell's size, taking its charge as a point. VASP's energy of the relaxation that follows is added where an electron leaves, and subtracted where one arrives. A level that takes several electrons at once is the mean of its steps. These levels weren't converged in the cell's size or checked against measurements, and a d or f level can depend strongly on the functional from which G₀W₀ starts.", "host's_gap_eV": 2.49, "levels": {"(+2/+1)": {"r²SCAN's_level_as_percent_of_HSE06's_gap": 14, "G₀W₀'s_level_above_its_valence_band_eV": 0.41, "as_percent_of_its_gap": 17, "steps": [{"from_charge": 2, "to_charge": 1, "G₀W₀'s_level_with_the_atoms_held_eV": 0.55, "r²SCAN's_relaxation_energy_eV": 0.21, "change_in_a_larger_supercell_eV": 0.07}]}, "(+1/0)": {"r²SCAN's_level_as_percent_of_HSE06's_gap": 40, "G₀W₀'s_level_above_its_valence_band_eV": 0.98, "as_percent_of_its_gap": 39, "steps": [{"from_charge": 0, "to_charge": 1, "G₀W₀'s_level_with_the_atoms_held_eV": 0.79, "r²SCAN's_relaxation_energy_eV": 0.14, "change_in_a_larger_supercell_eV": 0.05}]}}}}, "HSE06": {"method": {"name": "HSE06 supercell at one k-point, with the atoms relaxed from where r²SCAN left them after a search in PBEsol, and corrected for its size, with r²SCAN's changes of energy in a larger supercell of 96 atoms", "program": "Our DFT code, after the semilocal runs in VASP 6.6.1, with our own scripts for the search, the relaxations and the size correction", "known_error": "As it's run here, against 18 measured levels of s and p elements on a site (13 in Si or Ge), this method was 0.08 eV off on average, or 9% of the gap (36% at worst), and mostly too high, where guessing mid-gap is 32% off. That passed our mark. The tests of the method as it's run here weren't blind: the calculation, and our rules for which values count, were refined after results on those cases had been seen, though nothing was fitted to them."}, "values": {"host_band_gap_eV": 2.27, "stable_charges": [2, 1, 0], "transition_levels": [{"charges": "+2/+1", "above_valence_band_eV": 0.4, "below_conduction_band_eV": 1.86}, {"charges": "+1/0", "above_valence_band_eV": 0.91, "below_conduction_band_eV": 1.35}], "capture_of_a_carrier": {"charge_before": 1, "captures": "electron", "zero_phonon_line_eV": 1.35, "relaxation_energy_eV": 0.19, "mean_phonon_energy_meV": 39, "huang_rhys_factor": 4.8, "classical_barrier_to_nonradiative_capture_eV": 1.81, "emission_peak_if_radiative_eV": 1.17, "emission_width_at_300_K_eV": 0.25}}}, "DD-RSH-CAM": {"method": {"name": "DD-RSH-CAM supercell at one k-point, with the atoms relaxed from where r²SCAN left them after a search in PBEsol, and corrected for its size, with r²SCAN's changes of energy in a larger supercell of 96 atoms", "program": "Our DFT code, after the semilocal runs in VASP 6.6.1, with our own scripts for the search, the relaxations and the size correction", "known_error": "As it's run here, against 16 measured levels of s and p elements on a site (13 in Si or Ge), this method was 0.10 eV off on average, or 10% of the gap (42% at worst), and mostly too high, where guessing mid-gap is 31% off. That passed our mark. It gave no value for 2 more. The tests of the method as it's run here weren't blind: the calculation, and our rules for which values count, were refined after results on those cases had been seen, though nothing was fitted to them."}, "values": {"host_band_gap_eV": 2.38, "stable_charges": [2, 1, 0, -1], "transition_levels": [{"charges": "+2/+1", "above_valence_band_eV": 0.51, "below_conduction_band_eV": 1.87}, {"charges": "+1/0", "above_valence_band_eV": 1.02, "below_conduction_band_eV": 1.36}, {"charges": "0/-1", "above_valence_band_eV": 2.32, "below_conduction_band_eV": 0.05}], "capture_of_a_carrier": {"charge_before": 1, "captures": "electron", "zero_phonon_line_eV": 1.36, "relaxation_energy_eV": 0.17, "mean_phonon_energy_meV": 38, "huang_rhys_factor": 4.4, "classical_barrier_to_nonradiative_capture_eV": 2.06, "emission_peak_if_radiative_eV": 1.19, "emission_width_at_300_K_eV": 0.24}}}}, "formation_energy_from_the_elements_in_mid_gap": {"about": "The guest comes from its element at 0 K, and any atom that it replaces returns to its own, so no compound limits their chemical potentials. The Fermi level is in the middle of HSE06's gap, and each method has its own lowest charge there. The elements have r²SCAN's structures and magnetic orders in each method, but for weak moments and moves worth under 0.05 eV, and any change that r²SCAN found in a larger supercell is added in each. Unless it's noted otherwise, the r²SCAN and rev-vdW-DF2 values are VASP's, shifted by our DFT code's difference from it on single points in r²SCAN. The HSE06 value comes from the same code and supercells as its levels, with no dispersion forces. The rev-vdW-DF2 value comes from single points in VASP on r²SCAN's structures and spins, at each charge within 0.5 eV of the lowest in r²SCAN. HSE06's and rev-vdW-DF2's formation energies haven't been checked against measurements.", "r²SCAN": {"program": "VASP, shifted towards our DFT code", "charge": 0, "energy_eV": 2.96}, "HSE06": {"program": "our DFT code", "charge": 0, "energy_eV": 3.03, "by_charge_with_fermi_level_at_valence_band_top_eV": {"+2": 1.71, "+1": 2.12, "0": 3.03}}, "rev-vdW-DF2": {"program": "VASP, shifted towards our DFT code", "charge": 0, "energy_eV": 2.81}, "agreement": {"on_the_sign": "they agree", "spread_eV": 0.22, "spread_as_percent_of_the_mean_size": 7}}, "explaining_quantities": {"about": "These are for the first supercell, and the charges that came out stable, except those whose energy is only an estimate. Each functional relaxes from the last one's structure, and stops once it's predicted to gain under 8 meV more (16 in r²SCAN, after its first step), so distances may be a few hundredths of an Å off its own minimum, or still the last one's. One k-point can split bonds that should be equal, by as much as 6% for a soft centre in a narrow gap, and so a splitting of that size doesn't show a real distortion. A guest's move off its site may be false too. Orbitals are Kohn–Sham ones at the supercell's one k-point, which misses the band edges, and count from that functional's own valence-band top with no correction for the cell's charge, so they aren't transition levels. The nearest atoms needn't all be bonded.", "host_band_edges_on_r²SCAN's_structure_with_the_mean_potentials_aligned": {"r²SCAN": {"valence_band_top_eV": 0.0, "conduction_band_bottom_eV": 1.92}, "HSE06": {"valence_band_top_eV": -0.27, "conduction_band_bottom_eV": 2.0}}, "host_static_permittivity_in_r²SCAN_principal_values": [10.9, 10.9, 11.0], "r²SCAN": {"moments_and_shares": "within VASP's atomic spheres", "nearest_atoms_of_the_replaced_atom_Å": {"P": [2.39, 2.39, 2.39, 2.39]}, "by_charge": {"+2": {"no_atom_moved_in_this_functional": true, "nearest_atoms_Å": {"P": [2.62, 2.62, 2.62, 2.62]}, "guest_off_its_site_Å": 0.02, "largest_move_of_a_host_atom_Å": 0.25, "the_cell's_moment_μB": 0, "highest_filled_orbital": {"eV": -0.5, "percent_on_the_guest": 1}, "lowest_empty_orbital": {"eV": 0.5, "percent_on_the_guest": 20}}, "+1": {"no_atom_moved_in_this_functional": true, "nearest_atoms_Å": {"P": [2.68, 2.68, 2.68, 2.69]}, "guest_off_its_site_Å": 0.01, "largest_move_of_a_host_atom_Å": 0.3, "the_cell's_moment_μB": 1, "moment_on_the_guest_μB": -0.01, "highest_filled_orbital": {"eV": 0.34, "percent_on_the_guest": 19}, "lowest_empty_orbital": {"eV": 0.83, "percent_on_the_guest": 19}}, "0": {"no_atom_moved_in_this_functional": true, "nearest_atoms_Å": {"P": [2.72, 2.73, 2.74, 2.75]}, "guest_off_its_site_Å": 0.02, "largest_move_of_a_host_atom_Å": 0.37, "the_cell's_moment_μB": 0, "highest_filled_orbital": {"eV": 0.69, "percent_on_the_guest": 18}, "lowest_empty_orbital": {"eV": 1.94, "percent_on_the_guest": 30}}}}, "HSE06": {"moments_and_shares": "Hirshfeld's and Voronoi's, in our DFT code", "nearest_atoms_of_the_replaced_atom_Å": {"P": [2.39, 2.39, 2.39, 2.39]}, "by_charge": {"+2": {"nearest_atoms_Å": {"P": [2.58, 2.58, 2.59, 2.59]}, "guest_off_its_site_Å": 0.01, "largest_move_of_a_host_atom_Å": 0.21, "the_cell's_moment_μB": 0, "highest_filled_orbital": {"eV": -0.53, "percent_on_the_guest": 0}, "lowest_empty_orbital": {"eV": 1.06, "percent_on_the_guest": 12}}, "+1": {"nearest_atoms_Å": {"P": [2.66, 2.66, 2.67, 2.67]}, "guest_off_its_site_Å": 0.01, "largest_move_of_a_host_atom_Å": 0.29, "the_cell's_moment_μB": 1, "moment_on_the_guest_μB": 0.06, "highest_filled_orbital": {"eV": 0.49, "percent_on_the_guest": 11}, "lowest_empty_orbital": {"eV": 1.26, "percent_on_the_guest": 11}}, "0": {"nearest_atoms_Å": {"P": [2.71, 2.71, 2.73, 2.74]}, "guest_off_its_site_Å": 0.01, "largest_move_of_a_host_atom_Å": 0.36, "the_cell's_moment_μB": 0, "highest_filled_orbital": {"eV": 0.76, "percent_on_the_guest": 10}, "lowest_empty_orbital": {"eV": 2.31, "percent_on_the_guest": 14}}}}, "DD-RSH-CAM": {"moments_and_shares": "Hirshfeld's and Voronoi's, in our DFT code", "nearest_atoms_of_the_replaced_atom_Å": {"P": [2.39, 2.39, 2.39, 2.39]}, "by_charge": {"+2": {"nearest_atoms_Å": {"P": [2.58, 2.58, 2.59, 2.59]}, "guest_off_its_site_Å": 0.01, "largest_move_of_a_host_atom_Å": 0.21, "the_cell's_moment_μB": 0, "highest_filled_orbital": {"eV": -0.53, "percent_on_the_guest": 0}, "lowest_empty_orbital": {"eV": 1.25, "percent_on_the_guest": 12}}, "+1": {"no_atom_moved_in_this_functional": true, "nearest_atoms_Å": {"P": [2.67, 2.67, 2.68, 2.68]}, "guest_off_its_site_Å": 0.01, "largest_move_of_a_host_atom_Å": 0.3, "the_cell's_moment_μB": 1, "moment_on_the_guest_μB": 0.06, "highest_filled_orbital": {"eV": 0.49, "percent_on_the_guest": 11}, "lowest_empty_orbital": {"eV": 1.43, "percent_on_the_guest": 11}}, "0": {"no_atom_moved_in_this_functional": true, "nearest_atoms_Å": {"P": [2.72, 2.72, 2.73, 2.74]}, "guest_off_its_site_Å": 0.02, "largest_move_of_a_host_atom_Å": 0.37, "the_cell's_moment_μB": 0, "highest_filled_orbital": {"eV": 0.78, "percent_on_the_guest": 10}, "lowest_empty_orbital": {"eV": 2.42, "percent_on_the_guest": 14}}, "-1": {"nearest_atoms_Å": {"P": [2.72, 2.73, 2.74, 2.75]}, "guest_off_its_site_Å": 0.03, "largest_move_of_a_host_atom_Å": 0.38, "the_cell's_moment_μB": 1, "moment_on_the_guest_μB": 0.21, "highest_filled_orbital": {"eV": 1.91, "percent_on_the_guest": 18}, "lowest_empty_orbital": {"eV": 2.51, "percent_on_the_guest": 12}}}}}, "structure": {"host": {"relaxed_in": "r²SCAN", "relaxed_by": "our DFT code", "cell": {"a": 4.016, "c": 5.694}, "sites": [["In", "1a", 0, 0, 0], ["Al", "1c", 0.5, 0.5, 0.5], ["P", "2g", 0, 0.5, 0.2724]], "starting_structure": "a calculated one, made by putting other elements into a structure from the Materials Project or the Crystallography Open Database and relaxing it with the learned potential PET-OMat"}, "defect_in_r²SCAN": {"supercell_vectors_Å": [[-4.016, -8.033, -5.694], [4.016, -8.033, 5.694], [-8.033, 4.016, 5.694]], "the_16_nearest_atoms_from_the_guest_by_charge_Å": {"+2": [["P", 0.01, -2.17, 1.46], ["P", 0.01, 2.17, 1.47], ["P", 2.2, 0.0, -1.43], ["P", -2.2, 0.0, -1.44], ["Al", 0.0, 4.07, -0.03], ["Al", 0.01, -4.08, -0.03], ["Al", 4.09, 0.0, 0.08], ["Al", -4.09, -0.01, 0.06], ["In", 2.01, 2.09, -2.9], ["In", 2.01, -2.09, -2.9], ["In", -2.02, 2.08, -2.91], ["In", -2.01, -2.09, -2.91], ["In", -2.08, 2.0, 2.93], ["In", 2.1, -2.0, 2.93], ["In", -2.09, -2.02, 2.93], ["In", 2.1, 2.0, 2.93]], "+1": [["P", 0.01, -2.23, 1.48], ["P", 0.0, 2.23, 1.48], ["P", -2.25, -0.01, -1.47], ["P", 2.26, 0.0, -1.46], ["Al", -0.01, 4.07, -0.01], ["Al", 0.02, -4.08, -0.01], ["Al", 4.1, 0.01, 0.05], ["In", 2.03, -2.07, -2.9], ["Al", -4.1, -0.02, 0.01], ["In", 2.03, 2.07, -2.91], ["In", -2.03, 2.07, -2.91], ["In", -2.03, -2.08, -2.91], ["In", -2.07, 2.02, 2.92], ["In", -2.07, -2.03, 2.92], ["In", 2.08, -2.02, 2.92], ["In", 2.07, 2.03, 2.93]], "0": [["P", 0.0, -2.27, 1.5], ["P", -0.01, 2.28, 1.5], ["P", -2.31, -0.02, -1.47], ["P", 2.32, 0.0, -1.47], ["Al", -0.03, 4.07, 0.01], ["Al", 0.02, -4.08, 0.02], ["In", -2.06, 2.03, -2.9], ["In", 2.04, 2.05, -2.89], ["In", 2.04, -2.06, -2.89], ["Al", 4.11, 0.02, 0.04], ["In", -2.07, -2.07, -2.9], ["In", 2.04, 2.05, 2.93], ["In", -2.06, -2.04, 2.93], ["In", 2.05, -2.05, 2.93], ["In", -2.07, 2.05, 2.92], ["Al", -4.13, -0.03, -0.01]]}}}, "notes": {"on all the methods": ["Charges from +2 to −2 were calculated, in a supercell of 48 atoms whose images lie 10.6 Å apart. There, at one mean-value k-point, away from Γ, VASP relaxed 48 defect structures with PBEsol, and then, with r²SCAN, the best at each charge that the defect held. A relaxation stops, often at its first step in the second functional, once it is predicted to gain under 4 meV more in the first or 8 meV in the second (16 after its first step), and that gain is counted. One that runs out of steps may have up to 50 meV left. The size correction (after Kumagai and Oba) uses a static permittivity of 10.9 to 11.0 by axis. Of the structures in PBEsol, 28 began from random distortions, at charges of +2, +1, 0, −1 and −2. Where PBEsol left other forms near the best there, the lowest few were relaxed in r²SCAN too. Last, four in PBEsol began from the best structure of a nearby charge. That stage found no clearly lower state that is counted.", "Spin–orbit coupling is left out, and could move a level in the 6p shell of Bi by half an eV or more, though hardly one in its 6s shell.", "Only the nearest neighbours are listed, so longer bonds may be left out.", "Every value leaves out spin–orbit coupling, which in r²SCAN narrows the host's gap by 0.05 eV (3%).", "The host was relaxed with its symmetry kept. On a coarser k-mesh that both codes took, VASP's gap with the supercell's PAW files differs from our DFT code's in HSE06 by +0.003 eV (+0.1%), and in DD-RSH-CAM by +0.011 eV (+0.5%).", "DD-RSH-CAM's share of exact exchange comes from the electronic permittivity in r²SCAN, and wasn't made self-consistent. Fitted to the screening in the random-phase approximation on r²SCAN's bands, its inverse range is 1.22 Å⁻¹.", "The search can still miss a lower structure. In 91 settled defects of a random sample, twelve further random starting structures at each charge that they held lowered the least energy at some Fermi level by over 0.1 eV in 11, in r²SCAN's first supercell. The median of those falls was 0.4 eV (17% of the gap), and the largest 1.9 eV. Counting unstable charges too, 27 of 424 states fell by over 0.1 eV. This record's values include no such further random structures.", "To scale any error here, 0.1 eV is 4.4% of this crystal's gap in HSE06. The tests and other runs of ours that the methods' notes cite mostly used earlier builds of the programs."], "on r²SCAN": ["Aligned by the mean electrostatic potential, HSE06's valence-band top lies 0.27 eV below r²SCAN's, and its conduction-band bottom 0.08 eV above r²SCAN's, whose gap is 1.92 eV with the supercell's settings. Unless it is said below, a deep level stays put while those edges move, so its depth changes by that edge's shift.", "With r²SCAN, VASP also relaxed the states that are stable or nearly so in a larger supercell, of 96 atoms whose images lie 13.9 Å apart, and corrected them likewise. That changed their energies by −0.09 eV at +2, −0.02 eV at +1, +0.03 eV at 0 and +0.05 eV at −1. The results include those changes, while the structures and the relaxation that follows a capture are the first cell's. Any other charge takes the change of the nearest one that was repeated. Counting from the valence-band top, the first cell alone gave (+2/+1) at 0.25 eV; (+1/0) at 0.85 eV.", "No negative state was found to be stable in the gap (though the crossing (0/−1) lies only 0.03 eV inside the conduction band).", "At a charge of +2, it has 4 P at 2.62 Å, where Al had 4 P at 2.39 Å. At a charge of +1, with one unpaired electron and 82% of the atoms' spin on four P, it has 4 P at 2.68 Å, where Al had 4 P at 2.39 Å. At a charge of 0, it has 4 P at 2.73 Å, where Al had 4 P at 2.39 Å.", "At a charge of −2 it or the atoms near it can rearrange, but the best such structure that was found misses being stable by 0.33 eV where it comes nearest: it has 4 P at 2.69 to 3.10 Å, where Al had 4 P at 2.39 Å, and lies 0.7 Å off the site.", "These energies put the crystal 14 meV per atom above its competing phases of other formulas, which is within the functional's error, so it is taken as level with them, which narrows the chemical potentials' range or fixes them.", "Of that relaxation, 0.05 eV is the correction for the cell's size, mostly for the ions' polarisation beyond it. The motion and its forces are only those within the cell. By the forces that set off that motion, the phonons' mean energy is 39 meV, and so the Huang–Rhys factor is 5.1. That makes the band 0.20 eV wide at half its height in the cold, and 0.26 eV at 300 K. The two states' parabolas cross 1.7 eV up, which is the classical barrier to capture without light. Any error in HSE06's gap passes into these energies. Stiff modes rule the phonons' mean energy, so the Huang–Rhys factor is a lower bound. In our tests of an earlier version of this method in GaN, emission peaks were 0.15 to 0.9 eV too low, or 4 to 26% of its gap.", "The chemical potentials rest on energies at 0 K in r²SCAN, by our DFT code, of the elements, the host and any competing phases, each relaxed within its symmetry and searched for lower magnetic states in small cells. Those phases were picked from lists of known and predicted crystals by earlier calculations and learned potentials' estimates, so one may have been missed. Unmeasured cells that seem to be only the host with a little of the guest weren't counted."], "on HSE06": ["Our DFT code then relaxed the perfect cell and five of the defect's structures in HSE06, on the same lattice. The perfect cell's atoms hardly moved. The valence-band top and the gap of 2.27 eV are HSE06's by our DFT code for the crystal's own cell, whose atoms were relaxed likewise, but on a k-mesh and with its symmetry kept. That hardly changed the gap.", "At each structure's end our DFT code searched for a lower electronic state, with the net spin free. The atoms were held in that search, so it can miss a state that is lower only once they have moved. For the states that count it found none more than 0.03 eV lower.", "With r²SCAN, VASP also relaxed the states that are stable or nearly so in a larger supercell, of 96 atoms whose images lie 13.9 Å apart, and corrected them likewise. That changed their energies by −0.09 eV at +2, −0.02 eV at +1, +0.03 eV at 0 and +0.05 eV at −1. HSE06 wasn't run in that cell, and its energies at those charges are given the same changes. Any other charge takes the change of the nearest one that was repeated.", "As the Fermi level rises through the gap, the defect's charge goes from +2 to +1, then 0. (+2/+1) lies 0.40 eV above the valence-band top and 1.86 eV below the conduction-band bottom. (+1/0) lies 0.91 eV above the valence-band top and 1.35 eV below the conduction-band bottom. No negative state was found to be stable in the gap (though the crossing (0/−1) lies only 0.03 eV inside the conduction band).", "Counting from the valence-band top, the study from r²SCAN's energies, in the same gap, has (+2/+1) at 0.32 eV; (+1/0) at 0.91 eV.", "At a charge of +2, it has 4 P at 2.58 Å, where Al had 4 P at 2.39 Å. At a charge of +1, with one unpaired electron and 66% of the atoms' spin on four P, it has 4 P at 2.66 Å, where Al had 4 P at 2.39 Å. At a charge of 0, it has 4 P at 2.72 Å, where Al had 4 P at 2.39 Å.", "At a charge of −2 it can rearrange, but the best such structure that was found misses being stable by 0.26 eV where it comes nearest: it has 4 P at 2.67 to 3.13 Å, where Al had 4 P at 2.39 Å, and lies 0.7 Å off the site.", "The defect's own relaxation in HSE06 gained 0.01 eV at +2, 0.00 eV at +1, 0.00 eV at 0, 0.01 eV at −1 and 0.01 eV at −2.", "At a charge of +1 the defect can capture an electron from the conduction-band bottom, which frees 1.35 eV. The atoms then move, by 1.2 amu^½ Å in mass-weighted distance, and give 0.19 eV to phonons, so the emission peaks at 1.17 eV. Of that relaxation, 0.05 eV is the correction for the cell's size, mostly for the ions' polarisation beyond it. The motion and its forces are only those within the cell. By the forces that set off that motion, the phonons' mean energy is 39 meV, and so the Huang–Rhys factor is 4.8. That makes the band 0.20 eV wide at half its height in the cold, and 0.25 eV at 300 K. The two states' parabolas cross 1.8 eV up, which is the classical barrier to capture without light. Any error in HSE06's gap passes into these energies. Stiff modes rule the phonons' mean energy, so the Huang–Rhys factor is a lower bound. This hybrid's light, as it's calculated here, wasn't checked against measurement."], "on DD-RSH-CAM": ["Our DFT code then relaxed the perfect cell and five of the defect's structures in DD-RSH-CAM, on the same lattice. The perfect cell's atoms moved by up to 0.01 Å, which gained 0.00 eV, and the defect's structures were given the same moves beforehand. The valence-band top and the gap of 2.38 eV are DD-RSH-CAM's by our DFT code for the crystal's own cell, whose atoms were relaxed likewise, but on a k-mesh and with its symmetry kept. That hardly changed the gap. DD-RSH-CAM's share of exact exchange falls from 100% at short range to 12% at long range, which is the inverse of the crystal's electronic permittivity, and is half way between at 0.4 Å.", "At each structure's end our DFT code searched for a lower electronic state, with the net spin free. The atoms were held in that search, so it can miss a state that is lower only once they have moved. For the states that count it found none more than 0.03 eV lower.", "With r²SCAN, VASP also relaxed the states that are stable or nearly so in a larger supercell, of 96 atoms whose images lie 13.9 Å apart, and corrected them likewise. That changed their energies by −0.09 eV at +2, −0.02 eV at +1, +0.03 eV at 0 and +0.05 eV at −1. DD-RSH-CAM wasn't run in that cell, and its energies at those charges are given the same changes. Any other charge takes the change of the nearest one that was repeated.", "Counting from the valence-band top, the study from r²SCAN's energies, in HSE06's gap of 2.3 eV, has (+2/+1) at 0.32 eV; (+1/0) at 0.91 eV.", "At a charge of +2, it has 4 P at 2.59 Å, where Al had 4 P at 2.39 Å. At a charge of +1, with one unpaired electron and 66% of the atoms' spin on four P, it has 4 P at 2.68 Å, where Al had 4 P at 2.39 Å. At a charge of 0, it has 4 P at 2.73 Å, where Al had 4 P at 2.39 Å. At a charge of −1, with one unpaired electron, it has 4 P at 2.72 to 2.75 Å, where Al had 4 P at 2.39 Å.", "At a charge of −2 it can rearrange, but the best such structure that was found misses being stable by 0.17 eV where it comes nearest: it has 4 P at 2.67 to 3.10 Å, where Al had 4 P at 2.39 Å, and lies 0.7 Å off the site.", "The defect's own relaxation in DD-RSH-CAM gained 0.01 eV at +2, 0.00 eV at +1, 0.00 eV at 0, 0.01 eV at −1 and 0.01 eV at −2.", "The atoms then move, by 1.3 amu^½ Å in mass-weighted distance, and give 0.17 eV to phonons, so the emission peaks at 1.19 eV. Of that relaxation, 0.05 eV is the correction for the cell's size, mostly for the ions' polarisation beyond it. The motion and its forces are only those within the cell. By the forces that set off that motion, the phonons' mean energy is 38 meV, and so the Huang–Rhys factor is 4.4. That makes the band 0.19 eV wide at half its height in the cold, and 0.24 eV at 300 K. The two states' parabolas cross 2.1 eV up, which is the classical barrier to capture without light. Any error in DD-RSH-CAM's gap passes into these energies. Stiff modes rule the phonons' mean energy, so the Huang–Rhys factor is a lower bound. This hybrid's light, as it's calculated here, wasn't checked against measurement.", "The level (0/−1) lies so near the conduction-band bottom that the charge −1 may not be stable."]}, "run_times": ["HSE06 single point, with a search for lower states, in our DFT code, 2 runs (48 atoms): 41 to 66 s each on 8 vCPUs (AMD EPYC).", "HSE06 relaxation, with a search for lower states, in our DFT code, 6 runs (48 atoms): 31 to 389 s each on 8 vCPUs (AMD EPYC, Intel Xeon).", "HSE06 band edges of the host in our DFT code (4 atoms): 3 s on 16 vCPUs (AMD EPYC).", "HSE06 relaxation of the host's own cell in our DFT code (4 atoms): 10 s on 8 vCPUs (Intel Xeon).", "HSE06 band edges of the host in our DFT code (4 atoms): 5 s on 8 vCPUs (AMD EPYC).", "DD-RSH-CAM single point, with a search for lower states, in our DFT code, 2 runs (48 atoms): 75 to 85 s each on 8 vCPUs (AMD EPYC, Intel Xeon).", "DD-RSH-CAM relaxation, with a search for lower states, in our DFT code, 6 runs (48 atoms): 56 to 363 s each on 8 vCPUs (AMD EPYC, Intel Xeon).", "DD-RSH-CAM band edges of the host in our DFT code (4 atoms): 5 s on 16 vCPUs (AMD EPYC).", "DD-RSH-CAM relaxation of the host's own cell in our DFT code (4 atoms): 28 s on 8 vCPUs (Intel Xeon).", "DD-RSH-CAM band edges of the host in our DFT code (4 atoms): 12 s on 8 vCPUs (Intel Xeon).", "HSE06 single point of a reference in our DFT code, 2 runs (1 to 2 atoms): 11 to 16 s each on 8 vCPUs (AMD EPYC).", "r²SCAN single point, with a search for lower states, in our DFT code, 4 runs (48 atoms): 37 to 165 s each on 8 vCPUs (Intel Xeon).", "r²SCAN single point of a reference in our DFT code, 2 runs (1 to 2 atoms): 6 to 7 s each on 8 vCPUs (AMD EPYC, Intel Xeon).", "G₀W₀ of the host in our DFT code (4 atoms): 7 s on 16 vCPUs (AMD EPYC).", "G₀W₀ of a doped supercell in our DFT code, 2 runs (48 atoms): 41 to 45 s each on 16 vCPUs (AMD EPYC, Intel Xeon)."]}